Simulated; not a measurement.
{"property": "binding energies and charge levels of a defect pair", "host": "orthorhombic Si₂N₂O", "formula": "Si2N2O", "space_group": "Cmc2_1", "defect": "N on a site of O next to a vacancy of O", "symbol": "N_O–v_O", "method": "The defects' values and the gaps are calculated by DFT, and not measured. The main ones are the hybrid HSE06's, with PBE0's and r²SCAN's beside them where those were obtained. The program is the DFT code, a plane-wave PAW code, at 420 eV, with one mean-value k-point in each supercell. In every functional the cell is held at r²SCAN's lattice, and the host's sites and the distances between them are r²SCAN's. At each charge r²SCAN relaxed many starts in the small cell (sites, bonds made or broken, spins and random moves), and the best of those in the main cell. HSE06 then relaxed the best few at the charges that might be stable, with further starts where a carrier might settle on one atom. PBE0, whose gap is wider, relaxed HSE06's lowest states again. Charged cells have Kumagai and Oba's correction (Phys. Rev. B 89, 195205), by our own code, with the static permittivity. Band edges are the perfect crystal's in the same functional, a hybrid's from a coarse mesh plus r²SCAN's change to a fine one, and they aren't shifted to the measured gap. As a check of the size, r²SCAN's lowest structures were relaxed again in the large cell. There is no spin–orbit coupling, dispersion term or vibrational energy. Each run's spin is collinear and fixed. Open shells with no net spin were tried only on dangling bonds in a covalent crystal, or where some moments had turned over by themselves. Holes on separate anions were mostly tried only with parallel spins, so their net spin is undecided.", "known_error": "Against 60 measured levels of pairs, most of them in Si and none a deep one in an oxide, this method's HSE06 missed by 0.09 eV on average and by at most 0.42, so close levels or spins may be in the wrong order, and 14 of the 60 came out metastable or at or beyond a band's edge. Against 18 measured binding energies HSE06 missed by 0.21 eV on average and by at most 0.74, nearly always binding too strongly. Other functionals' values weren't checked against measurements. Levels in wide-gap oxides and nitrides are probably less sure, since they move with the share of exact exchange. The large cell moved about 95% of r²SCAN's levels and bindings by 0.09 eV or less, though it tends to move a layered host's further. Searching 61 defects again, with three times the random moves, found a lower state in HSE06 for 5 of them, by 0.2 to 0.5 eV, and at 7 of 183 stable charges.", "definitions": "The two parts are nearest neighbours of their kinds of site, and an interstitial lies beside its partner or on an atom beside it. A binding energy is the separate parts' energy less the pair's, so it's positive where they attract. At a fixed charge the parts share it in the cheapest way that their counted states allow, which may leave a hole (h⁺) or an electron (e⁻) to the crystal. At a given Fermi level each has its own stable charge, and electrons come and go at that level. A neutral defect is the lowest of its neutral state and its charged ones with their carriers given to the crystal, at the band's edge or self-trapped. Each charge has the lowest sites, shape and spin that were found for it, so a level may join states on unlike sites. Levels are thermodynamic. Stable charges, structures and unlabelled values are HSE06's. A level at or just beyond an edge is of a localised state, and may lie inside the real gap, above all where HSE06's is too narrow. Another functional's values are for the same charges, from its own valence band, and may lie outside its own gap. They're left out where no such state was obtained in it, or its lowest isn't counted. A state isn't counted if a carrier has over 30% of its weight spread on the far half of the atoms, so shallow, hydrogen-like levels are missing, and such a donor or acceptor shows as charged across the gap. Nor is one in which the host breaks down at an extreme charge, by joining its anions with more holes than the parts bring or by further atoms leaving their sites, though most that have a milder charge's shape do count, as do most pairs with v_O at +2. Such states weren't searched in full. A state's energy is its cell's less the perfect cell's, with its electrons exchanged at the valence band's top and no reservoir for its atoms. Its nearest atoms are in Å from its middle. An atom's moment is the spin in its share of the cell, which can be a neighbour's dangling bond's. A small v is a vacancy.", "notes_with_values_in_HSE06_unless_they_name_another_method": [], "band_gap_eV": {"HSE06": 6.61, "PBE0": 7.36, "r2SCAN": 5.61}, "binding_energies": {"at_fixed_charge": [{"reaction": "N_O(0) + v_O(+2) → N_O–v_O(+2)", "binding_eV": {"HSE06": 0.06, "PBE0": 0.06, "r2SCAN": 0.08, "r2SCAN_in_the_large_cell": 0.08}}, {"reaction": "N_O(0) + v_O(+1) → N_O–v_O(+1)", "binding_eV": {"HSE06": 0.89, "PBE0": 0.9, "r2SCAN": 0.71, "r2SCAN_in_the_large_cell": 0.68}}, {"reaction": "N_O(0) + v_O(0) → N_O–v_O(0)", "binding_eV": {"HSE06": 0.01, "PBE0": 0.01, "r2SCAN": 0.0, "r2SCAN_in_the_large_cell": 0.0}}, {"reaction": "N_O(-1) + v_O(0) → N_O–v_O(-1)", "binding_eV": {"HSE06": 0.04, "PBE0": 0.03, "r2SCAN": 0.03, "r2SCAN_in_the_large_cell": 0.02}}, {"reaction": "N_O(-1) + v_O(-1) → N_O–v_O(-2)", "binding_eV": {"HSE06": -0.46, "PBE0": -0.46, "r2SCAN": -0.46, "r2SCAN_in_the_large_cell": -0.44}}], "by_fermi_level_in_HSE06": [{"fermi_level": "the valence band's top", "reaction": "N_O(+1) + v_O(+2) + e⁻ → N_O–v_O(+2)", "binding_eV": {"HSE06": -0.23}}, {"fermi_level": "mid-gap", "reaction": "N_O(-1) + v_O(0) → N_O–v_O(-1)", "binding_eV": {"HSE06": 0.04}}, {"fermi_level": "the conduction band's bottom", "reaction": "N_O(-1) + v_O(-2) → N_O–v_O(-2) + e⁻", "binding_eV": {"HSE06": -0.8}}], "between_neutral_defects_in_HSE06": {"binding_eV": {"HSE06": 0.01}, "with_their_carriers_in_the_crystal": []}}, "stable_charges_in_HSE06": [2, 1, 0, -1, -2], "charge_transition_levels": [{"transition": "(+2/+1)", "above_valence_band_eV": {"HSE06": 0.84, "PBE0": 1.23, "r2SCAN": 0.24, "r2SCAN_in_the_large_cell": 0.27}, "below_conduction_band_in_HSE06_eV": 5.76}, {"transition": "(+1/0)", "above_valence_band_eV": {"HSE06": 1.87, "PBE0": 2.27, "r2SCAN": 1.13, "r2SCAN_in_the_large_cell": 1.1}, "below_conduction_band_in_HSE06_eV": 4.74}, {"transition": "(0/-1)", "above_valence_band_eV": {"HSE06": 2.1, "PBE0": 2.49, "r2SCAN": 1.47, "r2SCAN_in_the_large_cell": 1.47}, "below_conduction_band_in_HSE06_eV": 4.51}, {"transition": "(-1/-2)", "above_valence_band_eV": {"HSE06": 6.24, "PBE0": 6.64, "r2SCAN": 5.51, "r2SCAN_in_the_large_cell": 5.49}, "below_conduction_band_in_HSE06_eV": 0.36}], "levels_at_or_just_beyond_an_edge_in_HSE06": [{"transition": "(-2/-3)", "above_valence_band_eV": {"HSE06": 6.64, "PBE0": 7.04, "r2SCAN": 5.97, "r2SCAN_in_the_large_cell": 6.0}, "below_conduction_band_in_HSE06_eV": -0.04, "below_conduction_band_in_PBE0_eV": 0.32}], "parts_alone": {"N_O": {"stable_charges_in_HSE06": [1, 0, -1], "charge_transition_levels": [{"transition": "(+1/0)", "above_valence_band_eV": {"HSE06": 0.29, "PBE0": 0.67, "r2SCAN": -0.16, "r2SCAN_in_the_large_cell": -0.16}, "below_conduction_band_in_HSE06_eV": 6.32}, {"transition": "(0/-1)", "above_valence_band_eV": {"HSE06": 2.12, "PBE0": 2.51, "r2SCAN": 1.49, "r2SCAN_in_the_large_cell": 1.5}, "below_conduction_band_in_HSE06_eV": 4.48}]}, "v_O": {"stable_charges_in_HSE06": [2, 0, -1, -2], "charge_transition_levels": [{"transition": "(+2/0)", "above_valence_band_eV": {"HSE06": 1.33, "PBE0": 1.72, "r2SCAN": 0.65, "r2SCAN_in_the_large_cell": 0.65}, "below_conduction_band_in_HSE06_eV": 5.28}, {"transition": "(0/-1)", "above_valence_band_eV": {"HSE06": 5.75, "PBE0": 6.15, "r2SCAN": 5.02, "r2SCAN_in_the_large_cell": 5.03}, "below_conduction_band_in_HSE06_eV": 0.86}, {"transition": "(-1/-2)", "above_valence_band_eV": {"HSE06": 6.27, "PBE0": 6.66, "r2SCAN": 5.6, "r2SCAN_in_the_large_cell": 5.62}, "below_conduction_band_in_HSE06_eV": 0.34}], "levels_of_metastable_charges_between": [{"transition": "(+2/+1)", "above_valence_band_eV": {"HSE06": 1.67, "PBE0": 2.07, "r2SCAN": 0.87, "r2SCAN_in_the_large_cell": 0.88}, "below_conduction_band_in_HSE06_eV": 4.93}, {"transition": "(+1/0)", "above_valence_band_eV": {"HSE06": 0.99, "PBE0": 1.37, "r2SCAN": 0.43, "r2SCAN_in_the_large_cell": 0.42}, "below_conduction_band_in_HSE06_eV": 5.62}]}}, "states": [{"method": "HSE06", "charge": 3, "stable_for_fermi_levels_eV": null, "net_spin_μB": 0, "structure": "One N lies 0.45 Å from a 2-fold site of O, with 2 Si at 1.72 to 1.73 Å. A 2-fold site of O is empty, 4.09 Å from the N.", "energy_eV": {"HSE06": 755.207}, "of_which_Kumagai_Oba_correction_eV": 2.059}, {"method": "HSE06", "charge": 2, "stable_for_fermi_levels_eV": [0.0, 0.84], "net_spin_μB": 1, "structure": "One N lies on a 2-fold site of O, with 2 Si at 1.68 Å. A 2-fold site of O is empty, 3.34 Å from the N. Its largest moments, in μB, are 0.81 on N.", "energy_eV": {"HSE06": 753.813}, "of_which_Kumagai_Oba_correction_eV": 0.928, "nearest_atoms": ["N 0.00 -1.10 1.26", "Si -1.64 -0.88 0.96", "Si 1.65 -0.89 0.97", "Si 2.16 0.67 -1.54", "Si -2.17 0.67 -1.54"], "next_state_found": {"method": "HSE06", "higher_by_eV": {"HSE06": 0.04}, "net_spin_μB": 1, "structure": "One N lies 0.33 Å from a 2-fold site of O, with 2 Si at 1.70 Å. A 2-fold site of O is empty, 3.03 Å from the N. Its largest moments, in μB, are 0.83 on N."}}, {"method": "HSE06", "charge": 1, "stable_for_fermi_levels_eV": [0.84, 1.87], "net_spin_μB": 0, "structure": "One N lies on a 2-fold site of O, with 2 Si at 1.60 to 1.61 Å. A 2-fold site of O is empty, 3.41 Å from the N.", "energy_eV": {"HSE06": 754.655}, "of_which_Kumagai_Oba_correction_eV": 0.191, "nearest_atoms": ["N 0.00 -1.22 1.20", "Si -1.54 -0.81 1.03", "Si 1.55 -0.81 1.03", "Si -2.16 0.78 -1.47", "Si 2.16 0.78 -1.47"], "next_state_found": {"method": "HSE06", "higher_by_eV": {"HSE06": 0.02}, "net_spin_μB": 0, "structure": "One N lies on a 2-fold site of O, with 2 Si at 1.61 Å. A 2-fold site of O is empty, 3.24 Å from the N."}}, {"method": "HSE06", "charge": 0, "stable_for_fermi_levels_eV": [1.87, 2.1], "net_spin_μB": 1, "structure": "One N lies on a 2-fold site of O, with 2 Si at 1.69 Å. A 2-fold site of O is empty, 3.16 Å from the N. Of the host's other atoms, these have drawn together: Si–Si from 3.14 to 2.62 Å. Its largest moments, in μB, are 0.81 on N.", "energy_eV": {"HSE06": 756.526}, "of_which_Kumagai_Oba_correction_eV": 0, "nearest_atoms": ["N 0.00 -1.12 -1.12", "Si -1.31 0.76 0.85", "Si 1.31 0.76 0.85", "Si -1.61 -0.87 -1.55", "Si 1.62 -0.87 -1.56"], "next_state_found": {"method": "HSE06", "higher_by_eV": {"HSE06": 0.49}, "net_spin_μB": 1, "structure": "One N lies on a 2-fold site of O, with 2 Si at 1.61 Å. A 2-fold site of O is empty, 3.52 Å from the N. Its largest moments, in μB, are 0.31 on Si and 0.31 on Si."}}, {"method": "HSE06", "charge": -1, "stable_for_fermi_levels_eV": [2.1, 6.24], "net_spin_μB": 0, "structure": "One N lies on a 2-fold site of O, with 2 Si at 1.62 Å. A 2-fold site of O is empty, 3.38 Å from the N. Of the host's other atoms, these have drawn together: Si–Si from 3.14 to 2.61 Å.", "energy_eV": {"HSE06": 758.621}, "of_which_Kumagai_Oba_correction_eV": 0.3, "nearest_atoms": ["N 0.00 -1.24 -1.15", "Si -1.30 0.87 0.86", "Si 1.31 0.87 0.85", "Si 1.52 -0.79 -1.51", "Si -1.51 -0.79 -1.51"], "next_state_found": {"method": "HSE06", "higher_by_eV": {"HSE06": 0.04}, "net_spin_μB": 0, "structure": "One N lies on a 2-fold site of O, with 2 Si at 1.61 Å. A 2-fold site of O is empty, 3.58 Å from the N. Of the host's other atoms, these have drawn together: Si–Si from 3.14 to 2.63 Å."}}, {"method": "HSE06", "charge": -2, "stable_for_fermi_levels_eV": [6.24, 6.61], "net_spin_μB": 1, "structure": "One N lies on a 2-fold site of O, with 2 Si at 1.61 to 1.62 Å. A 2-fold site of O is empty, 3.84 Å from the N. Of the host's other atoms, these have drawn together: Si–Si from 3.14 to 2.41 Å. Its largest moments, in μB, are 0.31 on Si and 0.22 on Si.", "energy_eV": {"HSE06": 764.865}, "of_which_Kumagai_Oba_correction_eV": 1.077, "nearest_atoms": ["N 0.00 -1.53 -1.15", "Si -1.19 1.87 1.00", "Si 1.22 1.86 0.88", "Si 1.53 -1.93 -1.50", "Si -1.52 -1.94 -1.50"], "next_state_found": {"method": "HSE06", "higher_by_eV": {"HSE06": 0.17}, "net_spin_μB": 1, "structure": "One N lies on a 2-fold site of O, with 2 Si at 1.62 Å. A 2-fold site of O is empty, 3.41 Å from the N. Of the host's other atoms, these have drawn together: Si–Si from 3.14 to 2.43 Å. Its largest moments, in μB, are 0.30 on Si and 0.23 on Si."}}, {"method": "HSE06", "charge": -3, "stable_for_fermi_levels_eV": null, "net_spin_μB": 0, "structure": "One N lies on a 2-fold site of O, with 2 Si at 1.61 Å. A 2-fold site of O is empty, 4.01 Å from the N. Of the host's other atoms, these have drawn together: Si–Si from 3.14 to 2.40 Å and Si–Si from 2.94 to 2.38 Å.", "energy_eV": {"HSE06": 771.51}, "of_which_Kumagai_Oba_correction_eV": 2.301}, {"method": "HSE06", "charge": -4, "stable_for_fermi_levels_eV": null, "net_spin_μB": 1, "structure": "One N lies on a 2-fold site of O, with 2 Si at 1.61 Å. A 2-fold site of O is empty, 4.03 Å from the N. Of the host's other atoms, these have drawn together: Si–Si from 3.14 to 2.24 Å and Si–Si from 2.94 to 2.38 Å. Its largest moments, in μB, are 0.39 on Si and 0.24 on Si.", "energy_eV": {"HSE06": 779.229}, "of_which_Kumagai_Oba_correction_eV": 4.117}], "search": {"charges_tried": [-5, -4, -3, -2, -1, 0, 1, 2, 3], "r2SCAN_relaxations_in_the_small_cell": 406, "r2SCAN_relaxations_in_the_main_cell": 73, "HSE06_relaxations": 34}, "host_crystal": {"lattice": "relaxed in r²SCAN", "primitive_cell_Å": ["0.0000 0.0000 4.8561", "4.4422 2.7507 0.0000", "-4.4422 2.7507 0.0000"], "atoms_Å": ["Si -2.8714 3.5795 4.8557", "Si 2.8714 1.9219 2.4276", "Si 2.8714 3.5795 4.8557", "Si -2.8714 1.9219 2.4276", "O 0.0000 1.1598 0.2482", "O 0.0000 4.3416 2.6763", "N -2.5025 3.4336 3.1812", "N 2.5025 2.0679 0.7531", "N 2.5025 3.4336 3.1812", "N -2.5025 2.0679 0.7531"], "static_permittivity_in_r2SCAN_xx_yy_zz": [5.3, 6.1, 6.4], "supercells": {"small": {"atoms": 80, "nearest_image_Å": 10.4}, "main": {"atoms": 160, "nearest_image_Å": 13.5, "matrix": [[-2, 2, 1], [-2, -2, -1], [0, -2, 1]], "k_point": [0.23, 0.27, -0.25]}, "large": {"atoms": 320, "nearest_image_Å": 17.2}}}, "run_times": ["search of many r²SCAN relaxations, four at a time, in the small cell, 13 runs (79 to 80 atoms): 532 to 1,449 s each on 16 vCPUs (AMD EPYC).", "r²SCAN relaxation, in the main cell, 74 runs: 28 to 508 s each on 8 vCPUs (AMD EPYC, Intel Xeon).", "HSE06 band edges, in the primitive cell (10 atoms): 25 s on 32 vCPUs (AMD EPYC).", "r²SCAN band edges, in the primitive cell, 2 runs (10 atoms): 5 to 22 s each on 32 vCPUs (AMD EPYC).", "HSE06 relaxation, in the main cell, 35 runs: 5 to 13 s each on one H100.", "r²SCAN relaxation, in the large cell, 7 runs: 4 to 9 s each on one H100.", "PBE0 relaxation, in the main cell, 7 runs: 5 to 9 s each on one H100.", "PBE0 band edges, in the primitive cell (10 atoms): 18 s on 32 vCPUs (AMD EPYC)."]}